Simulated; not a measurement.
{"formula": "Sr2NiRhIn4", "space_group": "Amm2", "property": "Bader charges", "method": {"name": "r²SCAN, with Bader's analysis of the density", "program": "our DFT code", "known_error": "In our tests on over 100 crystals, our DFT code's and VASP's mean charges of an element differed by 0.01 e in the median, and by about 0.3 e at most, in perchlorates, where our DFT code's match a calculation with all the electrons."}, "notes": ["Sites are numbered by element in the order of the structure's list, and are given only where an element's atoms differ by 0.05 e or more.", "A Bader charge is not an oxidation state: in a salt it's usually smaller, and in an alloy it also counts how the atoms share the space.", "Our own script averages the atoms' charges, and gives any maximum of the density on a bond between two like atoms of a non-metal or metalloid to those atoms.", "Electrons between the atoms, as in an electride, count as an atom's unless the density has a maximum there."], "structure": {"cell": {"a": 7.818, "b": 4.413, "c": 11.043}, "sites": [["Sr", "2a", 0, 0, 0], ["Sr", "2b", 0.5, 0, 0.1099], ["Ni", "2a", 0, 0, 0.2741], ["Rh", "2b", 0.5, 0, 0.8358], ["In", "4c", 0.1904, 0, 0.714], ["In", "4c", 0.3002, 0, 0.3929]], "relaxed_in": "r²SCAN", "starting_structure": "a calculated one from the Open Quantum Materials Database"}, "values": {"mean_charges_e": {"Sr": 1.33, "Ni": -0.76, "Rh": -1.16, "In": -0.19}, "charges_of_unlike_sites_e": {"In1": -0.23, "In2": -0.14}, "mean_basin_volumes_Å3": {"Sr": 19.8, "Ni": 19.3, "Rh": 24.6, "In": 26.8}}, "ground_state": {"method": "r²SCAN", "program": "our DFT code", "energy_above_hull_meV_per_atom": 27, "magnetic_order": "none"}, "run_times": {"this_property": ["Our DFT code, r²SCAN single point with Bader charges (8 atoms, 540 k-points): 62 s on 4 vCPUs (AMD EPYC)."]}}